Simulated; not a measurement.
{"formula": "CoIrO4", "space_group": "Cmmm", "property": "magnetocrystalline anisotropy and orbital moments", "method": {"name": "r²SCAN with spin–orbit coupling, by second variation with a local stand-in for r²SCAN's exchange–correlation kernel in the spins' response", "program": "dft", "known_error": "On 20 ferromagnetic metals in our tests, given their measured structures and orders, it had the measured easy direction for 15 and the anisotropy constant within a factor of two for 10, but another order can reverse its sign."}, "notes": ["These values belong to the calculated collinear order, which may well not be the real one, and another order would have others.", "The finest k-mesh has 5,488 points, with 47 empty bands and a smearing of 0.1 eV.", "An element's sites are numbered as they come in the structure.", "The remaining notes are on the crystal's structure and ground state.", "The magnetic orders were compared without spin–orbit coupling, which is strong on Ir, and can change which is lowest.", "r²SCAN+U can choose the wrong magnetic order, or give one to a crystal that really has none."], "caution": "The crystal's structure or ground state is in some doubt; see the notes after the results.", "structure": {"cell": {"a": 6.246, "b": 6.443, "c": 3.107}, "sites": [["Co", "2a", 0, 0, 0], ["Ir", "2c", 0.5, 0, 0.5], ["O", "4h", 0.2042, 0, 0.5], ["O", "4i", 0, 0.3091, 0]], "relaxed_in": "r²SCAN+U (U = 2.3 eV on Co)", "starting_structure": "a calculated one, made by putting other elements into a structure from the Materials Project or the Crystallography Open Database and relaxing it with the learned potential PET-OMat"}, "values": {"anisotropy_constant_MJ_per_m3": null}, "ground_state": {"method": "r²SCAN+U", "program": "dft", "energy_above_hull_meV_per_atom": 15, "magnetic_order": "ferrimagnetic", "kind_of_order_is_decided_in_this_method": false}, "notes_on_the_results": {"notes": ["None of the figures below is given as a value, since it is an oxide or a halide that comes out as a metal, which is often false and then spoils the anisotropy.", "Spin–orbit coupling is added to the collinear state by second variation. In r²SCAN the spin moments within atomic spheres are Co 2.43, Ir −0.40, O1 −0.05, O2 0.04 μB. This calculation leaves out the U, so its moments and gap differ from the ground state's. The net spin moment gives μ₀M = 0.35 T. The magnetic atoms are taken to be those of Co.", "The easiest direction comes out as c. Spins along b cost 1.45 meV per magnetic atom more, and along a, the hardest, 20.83. The barrier between the first two is K = 3.73 MJ/m³, to within about 0.37 from the k-points and their smearing.", "Orbital moments within atomic spheres, in second variation, with the spins along c and then along b, and positive where parallel to the atom's spin: Co 0.105 and 0.081; Ir 0.074 and 0.003; O1 0.007 and 0.014; O2 −0.009 and −0.010 μB.", "The remaining notes are on the crystal's structure and ground state.", "The crystal lies 15 meV per atom above another structure of this formula, one from Alexandria in space group I4_1md.", "The magnetic order is undecided, since the states that were compared may fill their orbitals differently.", "The crystal comes out as a metal with its U, which suits insulators: a U favours moments, and an order of charges or orbitals that would open a gap can be missed."]}, "run_times": {"this_property": ["r²SCAN single point with force-theorem magnetic anisotropy (6 atoms, 686 k-points, spin-polarised): 53 s on 4 vCPUs (AMD EPYC).", "r²SCAN single point with force-theorem magnetic anisotropy (6 atoms, 686 k-points, 5,488-point k-mesh for the non-self-consistent bands, spin-polarised): 48 s on 16 vCPUs (AMD EPYC).", "pymatgen, Ewald sums of magnetic dipoles: 1 s on 4 vCPUs (AMD EPYC).", "Together these used 16 vCPU-minutes."]}}